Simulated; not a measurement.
{"formula": "Li4YOsO6", "space_group": "C2", "property": "electric field gradients and quadrupole couplings", "method": {"name": "r²SCAN", "program": "dft", "known_error": "These runs use the DFT code's usual PAW data, as the ground state did."}, "notes": ["The gradients are for atoms at rest. Vzz is the tensor's principal value of largest size. A coupling is the size of eQVzz/h, for the isotope's tabulated quadrupole moment Q (Stone, IAEA, INDC(NDS)-0833, 2021). A site's number counts its element's sites in the structure's order.", "Spin–orbit coupling is left out, which can move the gradients at and beside Os. In our tests it moved some heavy elements' by next to nothing, and Bi's in Bi₂Se₃ by over half.", "We haven't compared a gradient at Os with measurement, so the known error doesn't cover it.", "The gradients are those of the magnetic state, whose order, uneven filling of the orbitals or slight distortion can give a site a gradient or an asymmetry that the structure's symmetry forbids. Where it makes a site's atoms differ, the largest is given. An NQR line leaves out the hyperfine field of that order, which would split it.", "The gradient at Os depends on how its open d shell is filled, which spin–orbit coupling, left out here, can change. In our tests on four salts of Fe with nearly degenerate d orbitals, the splittings were mostly 1.6 to 3 times too large.", "The remaining notes are on the crystal's structure and ground state.", "With spin–orbit coupling a gap in r²SCAN is usually too narrow, so it needn't be nearer the real one than the gap without.", "The magnetic orders were compared without spin–orbit coupling, which is strong on Os, and can change which is lowest.", "r²SCAN can choose the wrong magnetic order, or give one to a crystal that really has none."], "caution": "Some of these results are doubtful; see the notes after them.", "values": {"sites": {"Li1": {"Vzz_1e21_V_per_m2": -0.2, "asymmetry": 0.2, "isotope": "7Li", "quadrupole_coupling_size_MHz": 0.197, "highest_NQR_line_MHz": 0.099}, "Li2": {"Vzz_1e21_V_per_m2": 0.113, "asymmetry": 0.9, "isotope": "7Li", "quadrupole_coupling_size_MHz": 0.109, "highest_NQR_line_MHz": 0.061}, "Li3": {"Vzz_1e21_V_per_m2": -0.121, "asymmetry": 0.56, "isotope": "7Li", "quadrupole_coupling_size_MHz": 0.117, "highest_NQR_line_MHz": 0.061}, "Li4": {"Vzz_1e21_V_per_m2": -0.025, "asymmetry": 0.81, "isotope": "7Li", "quadrupole_coupling_size_MHz": 0.024, "highest_NQR_line_MHz": 0.013}, "Y": {"Vzz_1e21_V_per_m2": 5.94, "asymmetry": 0.12}, "Os": {"Vzz_1e21_V_per_m2": -1.78, "asymmetry": 0.69, "Vzz_axis": "at 55° to its shortest bond (to O)", "isotope": "189Os", "quadrupole_coupling_size_MHz": 37.0, "highest_NQR_line_MHz": 19.9}, "O1": {"Vzz_1e21_V_per_m2": 6.7, "asymmetry": 0.19, "isotope": "17O", "quadrupole_coupling_size_MHz": 4.15, "highest_NQR_line_MHz": 1.24}, "O2": {"Vzz_1e21_V_per_m2": 6.49, "asymmetry": 0.15, "isotope": "17O", "quadrupole_coupling_size_MHz": 4.02, "highest_NQR_line_MHz": 1.2}, "O3": {"Vzz_1e21_V_per_m2": 6.62, "asymmetry": 0.22, "isotope": "17O", "quadrupole_coupling_size_MHz": 4.1, "highest_NQR_line_MHz": 1.22}}}, "structure": {"cell": {"a": 5.32, "b": 9.48, "c": 5.154, "beta": 107.57}, "sites": [["Li", "2a", 0, 0, 0], ["Li", "2a", 0, 0.2811, 0], ["Li", "2a", 0, 0.6781, 0], ["Li", "2b", 0, 0.8138, 0.5], ["Y", "2b", 0, 0.4793, 0.5], ["Os", "2b", 0, 0.1485, 0.5], ["O", "4c", 0.2128, 0.0003, 0.7351], ["O", "4c", 0.2353, 0.1508, 0.2658], ["O", "4c", 0.2238, 0.2972, 0.7356]], "relaxed_in": "r²SCAN", "starting_structure": "a calculated one from the Open Quantum Materials Database"}, "ground_state": {"method": "r²SCAN", "program": "dft", "energy_above_hull_meV_per_atom": 35, "magnetic_order": "antiferromagnetic"}, "notes_on_the_results": {"notes": ["By Löwdin's projections in the DFT code, Os's d orbitals hold 5.77 electrons, and dxy + dx²−y² − (dxz + dyz)/2 − dz² is +0.01, with z along the axis of Vzz. These counts move charge from anions to cations, so they compare only between sites with like neighbours, and to about 0.03 electron. A positive imbalance makes Vzz more positive, but uneven p orbitals, which aren't counted, often outweigh it.", "Where the asymmetry is near 1, Vzz's sign and axis say little.", "The remaining notes are on the crystal's structure and ground state.", "Without a U, the gap in r²SCAN of a compound with moments on an open d shell can be several times too narrow."]}, "run_times": {"this_property": ["r²SCAN single point with electric field gradients (24 atoms, 144 k-points, spin-polarised): 2.2 min on 4 vCPUs (Intel Xeon).", "r²SCAN single point (24 atoms, 144 k-points, spin-polarised): 12 s on 16 vCPUs (AMD EPYC).", "Together these used 12 vCPU-minutes."]}}